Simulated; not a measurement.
{"formula": "FrP2IO8", "space_group": "C2/m", "property": "relaxed structure and formation energy", "method": {"name": "r²SCAN", "program": "dft", "known_error": "On oxides and halides in our tests, it missed measured formation enthalpies by 0.07 eV per atom and volumes by 1% on average."}, "notes": ["A learned potential took the relaxation's first steps, and DFT finished it. No distortion of lower symmetry was looked for, except any that an order of spins or orbitals brings, so the crystal may be unstable against one.", "The values with spin–orbit coupling rest on a further run, with no atom moved. All the others leave it out.", "The hull is built from a list of measured and predicted phases of these elements, in the same method. Most of those were relaxed by a learned potential and then loosely by DFT, which in a few left the potential's cell as it was.", "A label such as O1 counts that element's sites, in the structure's order.", "Our list of phases has no other structure of this formula, so none was compared.", "Nearly all the compounds of Fr from which the hull is built are copies of like elements' compounds, so a missing competing phase is likelier than usual.", "Francium has no stable isotope, so this crystal is radioactive.", "The gap in r²SCAN is typically 20 to 30% too narrow, by our tests.", "With spin–orbit coupling a gap in r²SCAN is usually too narrow, so it needn't be nearer the real one than the gap without."], "values": {"formation_energy_eV_per_atom": -1.669, "energy_above_hull_meV_per_atom": 25, "band_gap_eV": 2.9, "gap_is_direct": false, "least_direct_gap_eV": 3.14, "density_g_per_cm3": 4.4, "volume_Å3_per_atom": 16.96, "magnetic_order": "none", "formation_energy_with_spin_orbit_eV_per_atom": -1.661, "band_gap_with_spin_orbit_eV": 2.64, "least_direct_gap_with_spin_orbit_eV": 2.8, "dimensions_of_bonding": 3, "is_polar": false, "nearest_neighbours_Å": {"P–O": 1.48, "I–O": 2.06, "Fr–O": 3.22}, "neighbours": {"Fr": "10 O (2 at 3.22, 4 at 3.37 and 4 at 3.38 Å)", "P": "4 O (1 at 1.48 and 3 at 1.57 Å)", "I": "6 O (2 at 2.06 and 4 at 2.10 Å) [IO₆ octahedron, angles 85 to 95°]", "O1": "1 P at 1.57 Å and 1 I at 2.06 Å (P–O–I 138°)", "O2": "1 P at 1.48 Å and 3 Fr (1 at 3.22 and 2 at 3.38 Å)", "O3": "1 P at 1.57 Å, 1 I at 2.10 Å (P–O–I 134°) and 1 Fr at 3.37 Å"}, "lowest_mixture_of_other_formulas": [{"formula": "P2I2O9", "space_group": "Cc", "share_of_atoms": 0.542, "formation_energy_eV_per_atom": -1.267, "structure_is_by_analogy": true}, {"formula": "FrPO3", "space_group": "P2_1/c", "share_of_atoms": 0.417, "formation_energy_eV_per_atom": -2.415, "structure_is_by_analogy": true}, {"formula": "O2", "space_group": "C2/m", "share_of_atoms": 0.042, "formation_energy_eV_per_atom": -0.028, "structure_is_from": "the Materials Project"}], "energy_above_that_mixture_meV_per_atom": 25}, "structure": {"cell": {"a": 8.34, "b": 5.359, "c": 9.167, "beta": 96.59}, "sites": [["Fr", "2a", 0, 0, 0], ["P", "4i", 0.3769, 0, 0.6843], ["I", "2c", 0, 0, 0.5], ["O", "4i", 0.248, 0, 0.5458], ["O", "4i", 0.3164, 0, 0.8297], ["O", "8j", 0.0137, 0.2654, 0.334]], "relaxed_in": "r²SCAN", "before_relaxation": {"source": "a guess, made by putting other elements into another crystal's structure, with its cell estimated from like compounds, by learned potentials and a fit to DFT's volumes", "space_group": "C2/m", "cell": {"a": 8.464, "b": 5.365, "c": 9.058, "beta": 95.27}, "sites": [["Fr", "2a", 0, 0, 0], ["P", "4i", 0.3705, 0, 0.6877], ["I", "2c", 0, 0, 0.5], ["O", "4i", 0.2447, 0, 0.5486], ["O", "4i", 0.3103, 0, 0.8367], ["O", "8j", 0.0204, 0.2649, 0.3317]]}}, "notes_on_the_results": {"notes": ["Through its 4 O, P shares corners with 3 I. Through its 6 O, I shares corners with 6 P. That count leaves out Fr.", "The formation energy is relative to bcc Fr (a calculated form, as the solid has never been made), black P (measured enthalpies usually start from red P or else from white P, which lies higher), solid I₂ and O₂ molecules.", "The relaxed crystal is itself among the listed phases, one built by analogy with a form of CsP₂IO₈.", "No moments survive from a start with parallel spins.", "The band gap is indirect, from a point near k = (0.02, 0.37, 0.49) to the zone-boundary point k = (1, 0, −0.5). The least direct gap lies at the zone-boundary point k = (0, 0, 0.5). Here k is in the reciprocal axes of the conventional cell."]}, "run_times": {"relaxation_and_ground_state": ["The learned potential PET-MAD, first guess at the structure, which DFT may not use (12 atoms): 17 s on 4 vCPUs (AMD EPYC).", "r²SCAN single point, 3 runs (12 atoms): from 17 s (36 k-points) to 65 s (50 k-points, spin-polarised) on 4 vCPUs (Intel Xeon), summing to 2.2 min.", "r²SCAN relaxation (12 atoms, 50 k-points, 8 steps): 1.7 min on 4 vCPUs (Intel Xeon).", "r²SCAN single point with band energies (12 atoms, 50 k-points, bands at 104 k-points): 13 s on 16 vCPUs (Intel Xeon).", "r²SCAN single point with band energies, 2 runs (12 atoms, 50 k-points): 21 s (bands at 15 k-points) and 40 s (bands at 55 k-points) on 4 vCPUs (Intel Xeon).", "r²SCAN+SOC single point with band energies, 2 runs (12 atoms, 36 k-points): 67 s (bands at 13 k-points) and 4.9 min (with a search for the band edges over many further k-points) on 16 vCPUs (Intel Xeon).", "Together these used 2.0 vCPU-hours."]}}